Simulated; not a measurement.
{"film": "amorphous In–Ga–Zn oxide (In:Ga:Zn = 3:1:1)", "defect": "one H in an oxygen vacancy", "method": "Plane-wave PAW DFT in VASP 6.6.1, with the potentials In_d, Ga_d_GW, Zn, O and H, at 450 eV, in a periodic amorphous cell of about 72 metal atoms, made self-consistent at the one k-point (¼, ¼, ¼). Each run begins with a rough one in PBEsol, which in a charged cell gives a BRMIX warning, as it starts from neutral atoms. Every run is a single point at a structure that r²SCAN relaxed in our DFT code, in a cell that a learned potential had quenched. A defect's structure is a minimum from a search about one site. It needn't be the lowest there, nor its charge the stable one. The cell has one defect for about 100 O, and a uniform background cancels any charge. Its O are matched to the perfect film's by the least movement, which also names any vacant site, and a distance from the defect is from the nearest of that site and its H. r²SCAN and LAK are meta-GGAs, and HSE06 is a screened hybrid. A quadrupole coupling, as NMR sees it, is C_Q = eQV_zz/h, where V_zz is the largest principal value in size of the electric field gradient at the nucleus, with the atoms at rest and no spin. η is that tensor's asymmetry, from 0 to 1, and near 1 the sign of C_Q means little. Q is 2.85783 for ²H, −25.58 for ¹⁷O, 772 for ¹¹⁵In, 107 for ⁷¹Ga and 122 for ⁶⁷Zn, in mb (Pyykkö, Mol. Phys. 116, 1328, 2018), the last good to 8%. The cores are frozen, so their polarisation is left out. The atoms described are any H, any hydroxyl's O, the nearest metal to any H on metal and, where electrons are trapped, the nearby metal or pair of metals whose spheres gain most s electrons in r²SCAN. Beside an H, those must also match the metals that hold the electrons in our DFT code. If that leaves no O or no metal, the most changed one is added, which is that within 4 Å whose 1s level the defect moves most, up or down. In, Ga and Zn count as bonded to O within 2.65, 2.35 and 2.5 Å, and to H within 2.45, 2.2 and 2.25, and H to O within 1.3.", "film's_making": "The film is modelled by 8 cubic, periodic and stoichiometric cells of 168 atoms, with no surface and no hydrogen of their own. A learned potential cooled each from a melt, at 10 K/ps from 1,900 to 700 K, at no pressure. r²SCAN relaxed the cells to zero pressure, though a cube keeps a shear stress of about 1 GPa, and aged them: it put a vacancy (neutral, and +2) or a proton at each O, or a hydride beside each metal atom, relaxed, undid that and relaxed again, and kept any form that was over 0.04 eV lower with no O–O or metal–metal bond. A wider search can still find lower ones. A sputtered or ALD film isn't made so, and its structure may differ.", "known_errors": "Against PySCF's r²SCAN with all electrons in 11 small molecules, the gradients at In, Ga and Zn were on average 10 to 12% too small with the usual potentials, and 2 to 4% with semicore ones, which free the next s and p shells. With either they were about 4% too small at O, and 3% too large at H. In four cells of amorphous InGaZnO₄, semicore potentials raised In's by 10%, Ga's by 9% and Zn's by 4%. No value here is corrected for that. In five defects' cells with the usual potentials, a cutoff of 600 eV or four k-points moved an element's in r²SCAN by under 1% on average. No larger cell was tried, and no second code has repeated a film.", "lab_check": "Against seven measured couplings of Zn, Ga and O in crystalline oxides and hydroxides, r²SCAN's median miss was 20%, which misses our bar of 15%, LAK's 20% and HSE06's 18%. r²SCAN's were 20 to 26% too small at three Ga, 43% at the one Zn, and up to 17% too large at three O. With semicore potentials, which we tried afterwards, its median miss was 18%. We found none at In or H, or in a film.", "series": "Quadrupole couplings: single H atoms in oxygen vacancies in amorphous In–Ga–Zn oxide (In:Ga:Zn = 3:1:1)", "cell": {"name": "cell 6, site 84", "atoms_with_no_defect": "In42 Ga14 Zn14 O98", "side_Å": 13.04, "film's_density_g/cm³": 6.27}, "charge": "+1", "hydrogen_is": "H on metal", "metals_about_the_vacant_site_in_the_perfect_film": "In4", "atoms_within_4_Å_of_the_defect_or_described_below,_by_their_numbers_in_this_cell,_xyz_in_Å": "the vacant site: 0.28 -0.04 -0.28; H 167: 0.00 0.00 0.00; In 36: 0.16 -1.04 1.60; In 22: -1.38 1.25 -0.83; In 16: 2.09 1.47 -1.29; O 84: -0.97 0.04 -2.54; In 15: 0.17 -1.77 -2.25; O 134: -1.58 0.28 2.25; O 131: 2.53 1.31 0.62; O 165: 1.74 -0.07 -2.68; O 97: 0.29 2.41 -1.72; O 115: 1.60 -2.53 -0.97; O 101: -1.54 -2.24 1.36; O 98: -1.25 2.93 0.57; O 136: -3.21 0.29 -0.39; O 105: 2.16 -1.24 2.18; O 86: -1.76 -2.59 -1.64; In 18: -3.29 -0.81 1.51; In 29: 0.32 1.23 -3.78; O 78: 0.63 2.42 2.88; Ga 43: 0.07 3.86 -0.50; O 76: 0.20 -0.65 3.85; In 26: -1.52 2.39 2.70", "nuclei": [{"nucleus": "²H of atom 167", "is": "an H on metal", "neighbours_(and_how_many_O_each_metal_has)": "In at 1.91 Å (4 O), In at 2.04 Å (5 O); nearest O at 2.72 and 2.77 Å", "C_Q_MHz": {"r²SCAN": 0.046, "LAK": 0.048, "HSE06": 0.048}, "η": {"r²SCAN": 0.25, "LAK": 0.24, "HSE06": 0.24}}, {"nucleus": "¹⁷O of atom 97", "is": "the most changed O within 4 Å", "neighbours_(and_how_many_O_each_metal_has)": "Ga at 1.91 Å (4 O), In at 2.08 Å (4 O), In at 2.22 Å (5 O), In at 2.38 Å (6 O)", "from_the_defect_Å": 2.84, "in_the_perfect_film": "Ga at 1.89 Å (4 O), In at 2.12 Å (5 O), In at 2.26 Å (6 O), In at 2.40 Å (6 O)", "moved_from_there_Å": 0.09, "in_the_perfect_film_in_r²SCAN": {"C_Q_MHz": -3.15, "η": 0.76}, "C_Q_MHz": {"r²SCAN": -2.74, "LAK": -2.57, "HSE06": -2.86}, "η": {"r²SCAN": 0.69, "LAK": 0.64, "HSE06": 0.7}}, {"nucleus": "¹¹⁵In of atom 36", "is": "the nearest metal to an H on metal", "neighbours": "O at 2.09, 2.10, 2.28 and 2.29 Å; H at 1.91 Å; nearest metal Ga at 3.19 Å", "from_the_defect_Å": 1.91, "in_the_perfect_film": "O at 2.10, 2.12, 2.14, 2.26 and 2.26 Å; nearest metal Ga at 3.19 Å", "moved_from_there_Å": 0.06, "in_the_perfect_film_in_r²SCAN": {"C_Q_MHz": 303, "η": 0.34}, "C_Q_MHz": {"r²SCAN": -276, "LAK": -272, "HSE06": -298}, "η": {"r²SCAN": 0.78, "LAK": 0.77, "HSE06": 0.74}}], "other_atoms_within_4_Å": {"columns": "the atom (and its neighbours), its distance from the defect in Å, C_Q in MHz in the perfect film in r²SCAN, the same here in r²SCAN, LAK and HSE06, and η here in r²SCAN", "rows": ["In 22 (5 O and 1 H, was 6 O) 2.04 130 156 153 164 0.14", "In 16 (4 O, was 5 O) 2.57 -278 278 273 292 0.78", "O 84 (In3Zn) 2.58 1.77 2.65 2.54 2.73 0.25", "In 15 (5 O, was 6 O) 2.62 -162 -199 -197 -212 0.84", "O 134 (In3Ga) 2.77 -1.28 -1.42 -1.30 -1.52 0.49", "O 131 (In3, was In3Ga) 2.77 2.84 4.37 4.01 4.63 0.59", "O 165 (In3Ga) 2.81 -2.47 -2.89 -2.76 -2.99 0.44", "O 115 (InGaZn) 2.90 4.81 4.51 4.18 4.73 0.79", "O 101 (In2Ga) 3.05 4.58 4.65 4.35 4.86 0.88", "O 98 (In3Ga) 3.24 -1.78 -1.77 -1.71 -1.79 0.91", "O 136 (In4) 3.25 -1.73 1.88 1.70 2.03 0.81", "O 105 (In4) 3.31 3.43 -4.59 -4.32 -4.86 0.32", "O 86 (In3Ga) 3.54 2.27 2.59 2.43 2.72 0.39", "In 18 (6 O) 3.71 -183 183 180 192 0.96", "In 29 (6 O) 3.73 -205 160 160 167 0.87", "O 78 (In3) 3.81 5.35 5.49 5.00 5.82 0.36", "Ga 43 (4 O) 3.90 23.2 -24.9 -24.8 -26.0 0.91", "O 76 (In3Ga) 3.91 -1.53 2.02 1.91 2.10 0.29", "In 26 (6 O) 3.91 -239 224 224 238 0.93"]}, "run_times": ["r²SCAN ground state, with core levels and field gradients, in VASP, 2 runs (168 atoms): 846 to 889 s each on 16 vCPUs (AMD EPYC, Intel Xeon).", "LAK ground state, with core levels and field gradients, in VASP (168 atoms): 827 s on 16 vCPUs (AMD EPYC).", "HSE06 ground state, with core levels and field gradients, in VASP (168 atoms): 3,640 s on 16 vCPUs (Intel Xeon)."]}